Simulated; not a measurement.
{"formula": "SiC", "space_group": "R3m", "property": "elastic stiffness", "method": {"name": "r²SCAN, from the stresses under strains of about 1% with the atoms relaxed, at 0 K", "program": "dft", "known_error": "In our tests of r²SCAN on semiconductors and insulators without moments, the bulk modulus was typically 6% from the measured one (167 crystals), and the shear modulus 4%, mostly too high (57)."}, "notes": ["The constants are the independent ones, in Voigt's notation, with x along a and y in the plane of a and b.", "The first three moduli are a polycrystal's, as Hill's means of Reuss's and Voigt's bounds, and they give the sound speeds and the Debye temperature. The hydrostatic bulk modulus is a single crystal's, in the limit of zero pressure. The minimum conductivity is Cahill's estimate of what vibrations alone would carry in the same solid fully disordered, at high temperature, and isn't the crystal's.", "An elastically stable crystal can still have unstable vibrations.", "The remaining notes are on the crystal's structure and ground state.", "The gap in r²SCAN is typically 20 to 30% too narrow, by our tests."], "values": {"bulk_modulus_GPa": 228, "shear_modulus_GPa": 203, "young_modulus_GPa": 469, "poisson_ratio": 0.16, "elastically_stable": true, "elastic_constants_GPa": {"C11": 523, "C12": 110, "C13": 51.6, "C33": 575, "C44": 174, "C14": 1.8}, "density_g_per_cm3": 3.22, "hydrostatic_bulk_modulus_GPa": 228, "bulk_modulus_bounds_GPa": [228, 228], "shear_modulus_bounds_GPa": [200, 205], "universal_anisotropy_index": 0.12, "bulk_over_shear_modulus": 1.12, "young_moduli_along_x_y_z_GPa": [497, 497, 567], "linear_compressibilities_along_x_y_z_per_TPa": [1.46, 1.46, 1.48], "longitudinal_sound_speed_km_per_s": 12.4, "transverse_sound_speed_km_per_s": 7.93, "mean_sound_speed_km_per_s": 8.72, "debye_temperature_K": 1191, "minimum_lattice_thermal_conductivity_W_per_m_K": 3.3}, "measured": ["Measured on SiC (3-layer polytype, F-43m): Debye temperature 1110 K (calorimetric, T→0 limit from published cryogenic heat capacities).", "Measured on SiC (3C, F-43m): Debye temperature 1200 K (quoted as acoustic-phonon Debye temperature, approximate).", "Measured on SiC (α, P63mc): Poisson's ratio 0.16 (ceramic, 1% voids, 3.177 g/cm3).", "Measured on SiC (phase not stated): Poisson's ratio 0.19 (ceramic, sintered).", "Measured on SiC (α, wurtzite, P63mc): Poisson's ratio 0.16.", "Measured on SiC (α, P63mc): Young's modulus 490 GPa (single crystal, whisker, tensile modulus along whisker axis).", "Measured on SiC (α, hexagonal, P63mc): Young's modulus 480 GPa.", "Measured on SiC (6H, P63mc): Young's modulus 450 GPa (approximate value).", "Measured on SiC (phase not stated): bulk modulus 220 GPa (approximate).", "Measured on SiC (zinc blende (3C, beta), F-43m): bulk modulus 225 GPa (quoted earlier experiment).", "Measured on SiC (phase not stated): bulk modulus 213 GPa (ceramic).", "Measured on SiC (6H, 15R and 3C mixture): density 3.22 g/cm³ (ceramic, hot-pressed, mixed polytypes).", "Measured on SiC (6H, P63mc): density 3210 kg/m³ (300 K).", "Measured on SiC (moissanite (hexagonal), P63mc): density 3.2 g/cm³.", "Measured on SiC (phase not stated): longitudinal speed of sound 11.73 km/s (ultrasonic).", "Measured on SiC (phase not stated): longitudinal speed of sound 11400 m/s, or 11.4 km/s (ceramic, sintered, high density plate, ultrasound).", "Measured on SiC (phase not stated): longitudinal speed of sound 11.7 km/s (ceramic, armour-grade tile, density 3.155 g/cm3, ultrasonic).", "Measured on SiC (phase not stated): shear modulus 181 GPa (ceramic, 99.99% pure).", "Measured on SiC (phase not stated): shear modulus 200 GPa (ceramic).", "Measured on SiC (hexagonal (α), P63mc): shear modulus 168.3 GPa (293 K).", "Measured on SiC (phase not stated): transverse speed of sound 7.6 km/s (macroscopically isotropic).", "Measured on SiC (phase not stated): transverse speed of sound 7.49 km/s.", "Measured on SiC (phase not stated): transverse speed of sound 7220 m/s (ceramic, sintered plate, average of nine points, ultrasonic pulse-echo)."], "structure": {"cell": {"a": 3.078, "c": 219.047}, "sites": [["Si", "3a", 0, 0, 0], ["Si", "3a", 0, 0, 0.023], ["Si", "3a", 0, 0, 0.046], ["Si", "3a", 0, 0, 0.092], ["Si", "3a", 0, 0, 0.115], ["Si", "3a", 0, 0, 0.1609], ["Si", "3a", 0, 0, 0.1839], ["Si", "3a", 0, 0, 0.2299], ["Si", "3a", 0, 0, 0.2529], ["Si", "3a", 0, 0, 0.2989], ["Si", "3a", 0, 0, 0.3219], ["Si", "3a", 0, 0, 0.3678], ["Si", "3a", 0, 0, 0.4023], ["Si", "3a", 0, 0, 0.4368], ["Si", "3a", 0, 0, 0.4713], ["Si", "3a", 0, 0, 0.5058], ["Si", "3a", 0, 0, 0.5402], ["Si", "3a", 0, 0, 0.5747], ["Si", "3a", 0, 0, 0.6092], ["Si", "3a", 0, 0, 0.6437], ["Si", "3a", 0, 0, 0.6782], ["Si", "3a", 0, 0, 0.7241], ["Si", "3a", 0, 0, 0.7471], ["Si", "3a", 0, 0, 0.7931], ["Si", "3a", 0, 0, 0.8161], ["Si", "3a", 0, 0, 0.8621], ["Si", "3a", 0, 0, 0.8851], ["Si", "3a", 0, 0, 0.931], ["Si", "3a", 0, 0, 0.954], ["C", "3a", 0, 0, 0.0086], ["C", "3a", 0, 0, 0.0316], ["C", "3a", 0, 0, 0.0546], ["C", "3a", 0, 0, 0.1006], ["C", "3a", 0, 0, 0.1236], ["C", "3a", 0, 0, 0.1695], ["C", "3a", 0, 0, 0.1925], ["C", "3a", 0, 0, 0.2385], ["C", "3a", 0, 0, 0.2615], ["C", "3a", 0, 0, 0.3075], ["C", "3a", 0, 0, 0.3305], ["C", "3a", 0, 0, 0.3765], ["C", "3a", 0, 0, 0.411], ["C", "3a", 0, 0, 0.4454], ["C", "3a", 0, 0, 0.4799], ["C", "3a", 0, 0, 0.5144], ["C", "3a", 0, 0, 0.5489], ["C", "3a", 0, 0, 0.5834], ["C", "3a", 0, 0, 0.6179], ["C", "3a", 0, 0, 0.6523], ["C", "3a", 0, 0, 0.6868], ["C", "3a", 0, 0, 0.7328], ["C", "3a", 0, 0, 0.7558], ["C", "3a", 0, 0, 0.8017], ["C", "3a", 0, 0, 0.8247], ["C", "3a", 0, 0, 0.8707], ["C", "3a", 0, 0, 0.8937], ["C", "3a", 0, 0, 0.9397], ["C", "3a", 0, 0, 0.9627]], "relaxed_in": "r²SCAN", "starting_structure": "a calculated one from the Materials Project"}, "ground_state": {"method": "r²SCAN", "program": "dft", "energy_above_hull_meV_per_atom": 0, "magnetic_order": "none"}, "run_times": {"this_property": ["r²SCAN relaxation in a fixed cell for the elastic constants, 5 runs (58 atoms, 100 k-points): from 27 s (2 steps) to 87 s (4 steps) on 16 vCPUs (AMD EPYC), summing to 5.2 min."]}}